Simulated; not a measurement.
{"formula": "LiBa2Cu3O6", "space_group": "Fmmm", "property": "relaxed structure and formation energy", "method": {"name": "r²SCAN", "program": "dft", "known_error": "On oxides and halides in our tests, it missed measured formation enthalpies by 0.07 eV per atom and volumes by 1% on average. Its competing phases and elements may have used any of our builds. Put on one zero, their energies agreed within 0.13 meV per atom in nine of ten, but about one magnetic run in fifty ended in another state."}, "notes": ["A learned potential took the relaxation's first steps, and DFT finished it. No distortion of lower symmetry was looked for, except any that an order of spins or orbitals brings, so the crystal may be unstable against one.", "The hull is built from a list of measured and predicted phases of these elements, in the same method. Most of those were relaxed by a learned potential and then loosely by DFT, which in a few left the potential's cell as it was.", "In our tests the cohesive energies of 22 transition metals missed by 0.4 eV per atom on average, and a compound carries its elements' errors in proportion.", "A label such as Ba1 counts that element's sites, in the structure's order.", "The formation energy is relative to bcc Li, bcc Ba, fcc Cu and O₂ molecules.", "Our list of phases has no other structure of this formula, so none was compared.", "Its gap is called direct or indirect in the zone of the magnetic cell, which is twice as large as the crystal's primitive cell and folds its bands.", "r²SCAN can choose the wrong magnetic order, or give one to a crystal that really has none."], "caution": "Some of these results are doubtful; see the notes after them.", "structure": {"cell": {"a": 8.256, "b": 11.451, "c": 13.998}, "sites": [["Li", "8i", 0, 0, 0.1662], ["Ba", "8f", 0.25, 0.25, 0.25], ["Ba", "8h", 0, 0.2696, 0], ["Cu", "8g", 0.1802, 0, 0], ["Cu", "16n", 0.1565, 0, 0.347], ["O", "16m", 0, 0.114, 0.3074], ["O", "32p", 0.1902, 0.1091, 0.0954]], "relaxed_in": "r²SCAN", "before_relaxation": {"source": "a measured one from the Crystallography Open Database", "space_group": "Fmmm", "cell": {"a": 8.219, "b": 11.52, "c": 14.284}, "sites": [["Li", "8i", 0, 0, 0.1634], ["Ba", "8f", 0.25, 0.25, 0.25], ["Ba", "8h", 0, 0.2661, 0], ["Cu", "8g", 0.1875, 0, 0], ["Cu", "16n", 0.155, 0, 0.3452], ["O", "16m", 0, 0.113, 0.302], ["O", "32p", 0.199, 0.109, 0.097]]}}, "values": {"formation_energy_eV_per_atom": -1.69, "energy_above_hull_meV_per_atom": 0, "cohesive_energy_eV_per_atom": 4.56, "band_gap_eV": 0.49, "gap_is_direct": false, "least_direct_gap_eV": 0.51, "density_g_per_cm3": 5.7, "volume_Å3_per_atom": 13.79, "magnetic_order": "antiferromagnetic", "kind_of_order_is_decided_in_this_method": true, "net_moment_μB_per_formula_unit": 0.0, "dimensions_of_bonding": 3, "is_polar": false, "nearest_neighbours_Å": {"Cu–O": 1.83, "Li–O": 2.24, "Ba–O": 2.71}, "neighbours": {"Li": "6 O (4 at 2.24 and 2 at 2.37 Å) [distorted LiO₆ trigonal prism]", "Ba1": "8 O (4 at 2.71 and 4 at 2.74 Å)", "Ba2": "10 O (4 at 2.76, 2 at 3.01 and 4 at 3.20 Å)", "Cu1": "4 O at 1.83 Å and 2 Cu at 2.53 Å [CuO₄ square, angles 86 to 94°]", "Cu2": "4 O (2 at 1.92 and 2 at 1.95 Å) and 2 Cu at 2.53 and 2.58 Å [CuO₄ square, angles 80 to 97°]", "O1": "2 Cu at 1.92 Å (85° apart), 1 Li at 2.37 Å and 3 Ba (2 at 2.71 and 1 at 3.01 Å)", "O2": "2 Cu at 1.83 and 1.95 Å (84° apart), 1 Li at 2.24 Å and 3 Ba (1 at 2.74, 1 at 2.76 and 1 at 3.20 Å)"}, "shortest_distances_of_other_pairs_Å": {"Li–Cu": 2.76, "Ba–Cu": 3.26, "Li–Ba": 3.72}, "lowest_mixture_of_other_formulas": [{"formula": "Ba2Cu3O6", "space_group": "P2/m", "share_of_atoms": 0.458, "formation_energy_eV_per_atom": -1.609, "structure_is_from": "Alexandria"}, {"formula": "BaCuO2", "space_group": "Cmcm", "share_of_atoms": 0.333, "formation_energy_eV_per_atom": -1.864, "structure_is_from": "the Materials Project"}, {"formula": "Li2CuO2", "space_group": "Immm", "share_of_atoms": 0.208, "formation_energy_eV_per_atom": -1.555, "structure_is_from": "the Materials Project"}], "energy_above_that_mixture_meV_per_atom": -8}, "measured": ["Measured at an unlisted temperature: a = 8.219 Å, b = 11.520 Å and c = 14.284 Å (Zeitschrift für Naturforschung B 50, 681, 1995; COD 2002666). The relaxed volume is 2.1% smaller. In the measured cell, the relaxed fractional coordinates put every atom within 0.08 Å of its measured place.", "Measured: volume 14.09 Å³/atom (diffraction)."], "notes_on_the_results": {"notes": ["Through its 6 O, Li shares edges with 6 Ba and 6 Cu, and corners with 6 Ba. Through its 8 O, Ba1 shares faces with 4 Ba, edges with 4 Li, 2 Ba and 4 Cu, and corners with 8 Cu. Through its 10 O, Ba2 shares faces with 6 Ba, edges with 2 Li and 8 Cu, and corners with 6 Li and 4 Cu. Through its 4 O, each Cu shares edges with 2 Li, 4 Ba and 2 Cu, and corners with 4 Ba.", "The relaxed crystal is itself among the listed phases, one from the Materials Project, and the Materials Project or the COD lists a sample in its space group.", "Without a U, the gap in r²SCAN of a compound with moments on an open d shell can be several times too narrow."]}, "run_times": {"relaxation_and_ground_state": ["The learned potential PET-MAD, first guess at the structure, which DFT may not use (24 atoms): 14 s on 4 vCPUs (Intel Xeon).", "r²SCAN single point, 2 runs (24 atoms): 15 s (4×4×4 k-mesh, light settings) and 28 s (32 k-points, spin-polarised) on 4 vCPUs (AMD EPYC).", "r²SCAN single point, 19 runs (spin-polarised): from 13 s (24 atoms, 4×4×4 k-mesh, light settings) to 46 s (48 atoms, 64 k-points) on 16 vCPUs (AMD EPYC), summing to 7.3 min.", "r²SCAN relaxation (24 atoms, 128 k-points, spin-polarised, 10 steps): 51 s on 16 vCPUs (AMD EPYC).", "r²SCAN single point with band energies, 2 runs (48 atoms, 64 k-points, spin-polarised): 62 s (bands at 25 k-points) and 1.9 min (bands at 57 k-points) on 16 vCPUs (AMD EPYC).", "Together these used 3.0 vCPU-hours."]}}